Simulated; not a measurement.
{"formula": "Sc6Ag3Zn", "space_group": "P2_1/m", "property": "plasma frequency and Fermi velocity", "method": {"name": "r²SCAN", "program": "The DFT code and BoltzTraP2 26.3.1", "known_error": "In our tests on 28 metals, its plasma frequencies missed the measured ones by 13% in the median and were mostly too high, most of all in the magnets Fe and FeSn, at 1.7 and 2.6 times the measured."}, "notes": ["BoltzTraP2 interpolated the bands from 2768 irreducible k-points. The sums over the Fermi surface are at 300 K, without spin–orbit coupling. The plasma frequency is Drude's, unscreened. All electrons are taken to have one mean free path λ, which isn't calculated. Correlations that make electrons heavier are left out."], "values": {"plasma_frequency_eV": 1.6, "rms_fermi_velocity_1e5_m_per_s": 1.57, "resistivity_times_mean_free_path_1e-16_ohm_m2": 33.6, "lowest_plasma_frequency_eV": 1.41, "highest_plasma_frequency_eV": 1.72, "resistivity_times_mean_free_path_along_best_axis_1e-16_ohm_m2": 29.3, "resistivity_times_mean_free_path_along_worst_axis_1e-16_ohm_m2": 41.5}, "structure": {"cell": {"a": 8.268, "b": 4.884, "c": 10.778, "beta": 109.72}, "sites": [["Sc", "2e", 0.0141, 0.25, 0.4043], ["Sc", "2e", 0.2549, 0.25, 0.0067], ["Sc", "2e", 0.3791, 0.25, 0.3454], ["Sc", "2e", 0.3791, 0.25, 0.6291], ["Sc", "2e", 0.6481, 0.25, 0.1747], ["Sc", "2e", 0.835, 0.25, 0.8197], ["Ag", "2e", 0.1108, 0.25, 0.7268], ["Ag", "2e", 0.7319, 0.25, 0.5307], ["Ag", "2e", 0.9667, 0.25, 0.1213], ["Zn", "2e", 0.5503, 0.25, 0.8984]], "relaxed_in": "r²SCAN", "starting_structure": "a calculated one from the Alexandria database"}, "ground_state": {"method": "r²SCAN", "program": "dft", "energy_above_hull_meV_per_atom": 51, "magnetic_order": "none"}, "notes_on_the_results": {"notes": ["The plasma frequency is 1.72 eV at 13° from c, 1.66 along b and 1.41 at 13° from the normal to the bc plane, with a root mean square of 1.60. On their own k-mesh, these sums have 0.81 states per eV and atom at the Fermi level.", "The resistivity times λ is 29.3 × 10⁻¹⁶ Ω m² at 11° from c, 32.2 along b and 41.5 at 11° from the normal to the bc plane, with a harmonic mean of 33.6."]}, "run_times": {"this_property": ["r²SCAN single point with band energies, 11 runs (20 atoms, 120 k-points): from 25 s (bands at 59 k-points) to 3.6 min (bands at 922 k-points) on 16 vCPUs, summing to 19 min.", "BoltzTraP2, band interpolation and Boltzmann transport, 5 runs (20 atoms, 14 bands): from 3 s (59 irreducible k-points) to 49 s (2,768 irreducible k-points) on 4 vCPUs (AMD EPYC), summing to 68 s.", "Together these used 5.2 vCPU-hours."]}}